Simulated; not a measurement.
{"film": "amorphous In–Ga–Zn oxide (In:Ga:Zn = 1:3:6)", "defect": "one added H", "series": "Added H atoms in amorphous In–Ga–Zn oxide (In:Ga:Zn = 1:3:6), from site to site", "method": "Plane-wave PAW DFT in our DFT code, at the one k-point (¼, ¼, ¼) and at the film's own fixed lattice. r²SCAN found the structures, with the middle of a smooth cutoff at 330 eV in the searches and then at 540 eV. HSE06, DD-PBE0 and HISS are single points at those structures, at 510 eV. DD-PBE0 has 1/ε∞ = 0.288 of exact exchange, by the film's calculated ε∞, and HISS is a double range-separated hybrid. An even number of electrons was relaxed without spin, and then tested for a lower magnetic state in r²SCAN, but in the hybrids only at saddles with a narrow gap. \"HSE06, relaxed\" is no single point, but has each structure converged again in HSE06. At each charge DFT relaxed starting structures about the site, and for a full shell that stayed there a learned potential proposed more. The lowest form at the site was taken, which needn't be the lowest in the cell. Where hops were searched, it then settled, step by step, into any lower minimum that it reaches with its electrons kept, either over less than 0.2 eV or, if that minimum is no hop away, by a way no higher than its lowest hop. Values are for the settled form unless they say otherwise. H was searched throughout one sphere, of radius 3.5 Å about an O, so its forms lie at different places. At +1 it's a hydroxyl. At −1 it was searched as H⁻ on metal, and separately as a hydroxyl beside two electrons that metals trap within 4.2 Å of the H, and a level takes the lower of those in each method unless it says otherwise. That second search mostly began by drawing two metals together as the O between them made way. It had no learned potential, hops or settling, so how fast its form arises is unknown, and charge 0 wasn't started from it. A formation energy has the Fermi level at the conduction edge, counts O from ½O₂ and H from ½H₂ at rest, and has Kumagai and Oba's correction for a charge's images. A level (q/q′) is the Fermi level at which those charges tie. Levels are counted from the same method's conduction edge in the perfect cell, with its atoms at rest, so a negative one is in the gap and a positive one in the band. That edge is at Γ, from a 2×2×2 mesh. Electrons that spread over more than a quarter of the atoms are the band's, and give no value. Atoms' shares and charges, lengths and harmonic wavenumbers are r²SCAN's. A free energy adds the ideal gas and three modes for each atom that comes or goes, and no other change in the film's vibrations or edges. To see whether the glass itself had relaxed, each full shell's form was undone, with any missing O put back in the best of up to 25 holes. A form one hop away wasn't, and may include such a gain. It's the end of one of the lowest few hops, and others may end lower. In, Ga and Zn count as bonded to O within 2.65, 2.35 and 2.5 Å, and to H within 2.45, 2.2 and 2.25. A bond to O is broken or made if it passes that by 0.15 Å on both sides. Coordinates are in Å from the O, the vacant site, the H or the middle of two H.", "film's_making": "The film is modelled by 8 cubic, periodic and stoichiometric cells of 154 atoms, with no surface and no hydrogen of their own. A learned potential cooled each from a melt, at 10 K/ps from 1,900 to 700 K, at no pressure. r²SCAN relaxed the cells to zero pressure, though a cube keeps a shear stress of about 1 GPa, and aged them: it put a vacancy (neutral, and +2) or a proton at each O, or a hydride beside each metal atom, relaxed, undid that and relaxed again, and kept any form that was over 0.04 eV lower with no O–O or metal–metal bond. A wider search can still find lower ones. A sputtered or ALD film isn't made so, and its structure may differ.", "known_errors": "At 34 sites r²SCAN's search was repeated with twice the effort and another seed. Of their 60 forms, 49 kept their energy within 0.05 eV. Seven came out lower, by up to 0.4 eV (about 30% of r²SCAN's gap), and four higher, by up to 0.75. Forms in five compositions were relaxed again in cells eight times as large, in r²SCAN at the lower cutoff and with no new search. Some bare vacancies then gave their electrons to the band, and fell by 0.4 to 1.5 eV (30% of r²SCAN's gap or more), so the small cell can hold forms that a film wouldn't. They were all three neutral ones whose filled level lay within 0.3 eV of the conduction edge, three of 13 from there to 0.7, and seven of nine at +1 within 0.6, but none of 13 deeper forms. With electrons kept at the defect, 39 levels moved by 0.05 eV (root mean square; 4% of that gap), and 81 formation energies by 0.06, but 20 others, in which more than five atoms move over 0.5 Å, by 0.18 (15%). At the same structures, 16 r²SCAN levels differed in VASP by 0.04 eV, and 40 formation energies by 0.07 (root mean squares; 3 and 5% of the gap). From each method's conduction edge, 29 levels lay on average 0.57 eV higher in r²SCAN than in the RPA with G₀W₀'s edge, and 0.40 higher in HSE06 (19 and 14% of G₀W₀'s gap). DD-PBE0's and HISS's differed from the RPA's by 2 and 5% of it (root mean squares), though their gaps are 17% wider. Those tests were made before the hydroxyl was searched at −1. With about twice the starts its energy stayed within 0.05 eV at 17 of 24 sites, fell at six, by up to 0.3 eV (about 25% of r²SCAN's gap), and rose at one, by 0.4. A site then also starts from the whole cell's other minima, which lowered about one in eight, by a median of 0.3 eV and up to 1.2. Others may be missed by as much. In cells eight times as large, 20 forms with two electrons trapped beside one H were relaxed again too. Five of the nine whose filled level lay over r²SCAN's conduction edge or within 0.3 eV of it gave them to the band, but none of 11 deeper ones. With their electrons kept, their levels moved by 0.05 eV (root mean square; 3% of r²SCAN's gap). With the hydroxyl, 13 r²SCAN levels differed in VASP by 0.02 eV (2% of the gap), and 11 lay on average 0.57 eV over the RPA's, HSE06's 0.36 over, DD-PBE0's 0.04 under and HISS's 0.06 over (19, 12, 1 and 2% of G₀W₀'s gap). The correction for images puts its whole charge at the H, which by a model of two point charges lowers its level by about 0.02 eV.", "lab_check": "We found no measured thermodynamic level or formation energy of this defect in an amorphous film, so those and their trends with composition are unchecked. r²SCAN and HSE06 make H a shallow donor in crystalline ZnO, In₂O₃ and β-Ga₂O₃, as H or muonium is observed to be, while DD-PBE0 and HISS put its (+1/−1) level 0.3 eV under β-Ga₂O₃'s conduction edge. In dense amorphous InGaZnO₄ each method makes the lowest H⁺ stabler than the lowest H⁻ up to the conduction edge, in all eight cells, and in HSE06 no neutral atom was stable at any of 58 sites, as measured carriers and muons imply. A hydroxyl beside two trapped electrons, which was searched after that check, is stabler than the cell's lowest H⁺ at the edge in one of them in DD-PBE0 and HISS, and in none in r²SCAN or HSE06. With no bar set, H⁻'s filled level there (at the 50 or so sites where it stood out from the valence band) was on average 27% shallower in HSE06 than a measured state that grows with H but may be OH's, and 3 to 6% deeper in HISS and DD-PBE0. Five of hydrogen's harmonic wavenumbers in crystalline ZnO and In₂O₃ were 5.3% from measured ones in r²SCAN (root mean square, with the stretches' anharmonicity taken out), which just misses our bar of 5%. HSE06's gap of amorphous InGaZnO₄ is 21% under measured ones, and DD-PBE0's and HISS's are 8 to 9% over.", "cell": {"atoms": "In7 Ga21 Zn42 O84", "side_Å": 12.36, "film's_density_g/cm³": 5.44}, "site": "cell 5, site 106, an O that was chosen at random, apart from its cell's others", "cell's_gap_eV": {"r²SCAN": 1.35, "HSE06": 2.53, "DD-PBE0": 3.6, "HISS": 3.42, "HSE06, relaxed": 2.58}, "calculated_static_permittivity_in_the_correction": 11.7, "charges": [{"charge": "+1", "starting_structures": "55, of which 6 went to another place or bonding", "hydrogen_is": "a hydroxyl", "hydrogen": [{"nearest_O_Å": 0.983, "next_O_Å": 1.85, "between_those_O_Å": 2.8, "nearest_O's_metals": "Zn at 1.98 Å (4 O), Zn at 2.15 Å (5 O), In at 2.33 Å (6 O)", "Bader_charge_e": 0.6}], "from_the_chosen_site_Å": 3.19, "film's_change": {"furthest_move": "O by 1.15 Å", "move_over_0.5_Å": "2 O and 1 Zn", "bonds_broken": "1 Ga–O and 1 Zn–O", "bonds_made": "1 Zn–O"}, "atoms_within_3.5_Å_xyz": "H 0.00 0.00 0.00; O 0.94 0.29 -0.04; O -1.52 -1.06 -0.06; Zn -1.59 -0.34 1.78; Zn 0.94 1.81 -1.30; Zn 1.71 -1.51 -0.92; O -1.71 1.57 1.18; O 0.17 -1.48 -2.32; O 0.04 -0.92 2.60; In 1.87 0.00 2.08; Ga -0.91 -2.44 -1.10; Zn -0.99 0.10 -2.76; Zn -2.14 2.11 -0.73; O -0.80 2.05 -2.19; Zn -0.18 2.69 1.63; O 2.39 -1.85 1.00; Zn 0.67 -2.63 1.74; O 0.36 -3.26 -0.08; O 0.59 3.36 -0.11; Ga -3.33 -0.62 -0.47", "H's_wavenumbers_cm⁻¹": [3373, 1055, 855], "formation_energy_eV": {"r²SCAN": -0.54, "HSE06": -0.33, "DD-PBE0": 0.1, "HISS": -0.02, "HSE06, relaxed": -0.31}, "of_which_the_images'_correction_in_r²SCAN_eV": 0.13}, {"charge": "0", "searched_without": "any start from the hydroxyl beside trapped electrons, which with one electron may be a form too, and the lowest", "starting_structures": "2, of which 2 gave electrons to the conduction band", "no_form": "r²SCAN found none here, and the hybrids weren't tried."}, {"charge": "−1", "searched_as": "H⁻ on metal", "starting_structures": "45, of which 7 went to another place or bonding and 7 gave electrons to the conduction band", "hydrogen_is": "H on metal", "hydrogen": [{"nearest_O_Å": 2.468, "its_metals": "In at 1.82 Å (5 O), Zn at 1.90 Å (4 O)", "Bader_charge_e": -0.45}], "from_the_chosen_site_Å": 2.58, "film's_change": {"furthest_move": "Zn by 0.37 Å"}, "atoms_within_3.5_Å_xyz": "H 0.00 0.00 0.00; In 1.48 1.00 -0.36; Zn -1.57 -0.43 -0.98; O -2.14 -0.90 0.83; Zn -1.35 2.00 0.81; O -1.80 1.54 -1.03; O 1.14 0.56 -2.46; O -0.60 -1.94 -1.92; O 2.72 -0.72 -0.02; O 0.40 -1.40 2.43; O 0.38 2.81 0.14; O 1.99 1.08 1.88; Zn 0.41 0.47 2.91; Zn 1.85 -1.98 1.25; Zn -1.16 -2.46 1.55; Ga 0.83 -1.20 -2.80; O -1.41 1.26 2.66", "H's_wavenumbers_cm⁻¹": [1569, 810, 618], "highest_filled_Kohn–Sham_level_with_over_8%_on_H,_where_near_or_over_the_valence_edge_eV": {"r²SCAN": -0.99, "HSE06": -1.96, "DD-PBE0": -2.98, "HISS": -2.75, "HSE06, relaxed": -2.01}, "formation_energy_eV": {"r²SCAN": 0.97, "HSE06": 0.76, "DD-PBE0": 0.29, "HISS": 0.36, "HSE06, relaxed": 0.72}, "of_which_the_images'_correction_in_r²SCAN_eV": 0.12, "to_add_for_a_free_energy_eV": {"for its H, against 0.05 bar of H₂": {"100 °C": 0.3, "250 °C": 0.42}}}, {"charge": "−1", "searched_as": "a hydroxyl beside two trapped electrons", "starting_structures": "89, of which 35 gave electrons to the conduction band, 9 trapped their charge elsewhere in the film and 6 went to another place or bonding", "hydrogen_is": "a hydroxyl", "hydrogen": [{"nearest_O_Å": 0.984, "next_O_Å": 1.66, "between_those_O_Å": 2.61, "nearest_O's_metals": "Zn at 1.96 Å (3 O), In at 2.12 Å (6 O)", "Bader_charge_e": 0.6}], "trapped_electrons": {"of_the_highest_filled_level": "Zn with 3 O has 18% (and gains 0.57 e), Zn with 3 O has 12% (and gains 0.35 e), Zn with 3 O has 12% (and gains 0.33 e)", "closest_of_those_metals": "Zn–Zn at 2.51 Å, against 3.09 in the perfect film"}, "from_the_chosen_site_Å": 2.89, "film's_change": {"furthest_move": "O by 2.43 Å", "move_over_0.5_Å": "3 O and 4 Zn", "bonds_broken": "6 Zn–O", "bonds_made": "1 In–O and 1 Zn–O"}, "atoms_within_3.5_Å_xyz": "H 0.00 0.00 0.00; O 0.93 -0.07 -0.31; O -1.54 -0.45 0.41; Zn -1.66 -0.13 -1.56; Zn 1.63 -1.25 1.09; Zn -0.99 -2.26 0.90; Zn -1.04 2.48 0.32; In 2.03 1.69 -0.77; O -1.62 1.79 -1.39; Zn 0.82 0.87 2.55; O -0.37 -1.42 -2.49; O -0.98 1.72 2.20; Ga -2.33 0.48 1.80; O 0.88 -2.92 0.24; O 2.27 1.66 1.48; O 0.63 3.25 -0.47; Ga 1.14 -0.57 -3.11; O 1.58 1.19 -2.84", "H's_wavenumbers_cm⁻¹": [3268, 1105, 891], "trapped_electrons'_Kohn–Sham_level_eV": {"r²SCAN": -0.62, "HSE06": -1.33, "DD-PBE0": -2.29, "HISS": -1.9, "HSE06, relaxed": -1.29}, "formation_energy_eV": {"r²SCAN": 1.01, "HSE06": 0.85, "DD-PBE0": 0.44, "HISS": 0.65, "HSE06, relaxed": 0.82}, "of_which_the_images'_correction_in_r²SCAN_eV": 0.12, "relaxed_at_+1,_in_r²SCAN_at_the_lower_cutoff": {"over_the_form_given_at_+1_eV": 1.08, "film's_furthest_atom_from_its_first_place_Å": 1.63}}], "level_(+1/−1)_from_the_conduction_edge_eV": {"r²SCAN": 0.76, "HSE06": 0.54, "DD-PBE0": 0.09, "HISS": 0.19, "HSE06, relaxed": 0.51}, "that_level_with_each_form_at_−1_eV": {"searched as H⁻ on metal": {"r²SCAN": 0.76, "HSE06": 0.54, "DD-PBE0": 0.09, "HISS": 0.19, "HSE06, relaxed": 0.51}, "searched as a hydroxyl beside two trapped electrons": {"r²SCAN": 0.77, "HSE06": 0.59, "DD-PBE0": 0.17, "HISS": 0.33, "HSE06, relaxed": 0.56}}, "stable_charge_at_the_conduction_edge,_before_any_hop": {"r²SCAN": "+1", "HSE06": "+1", "DD-PBE0": "+1", "HISS": "+1", "HSE06, relaxed": "+1"}, "those_methods_agree_on_it": true, "notes": ["At charge +1, the film doesn't go back once the defect is undone, but in r²SCAN stays 0.18 eV over where it began."], "note_on_the_runs": "A run of rough relaxations has up to four, with the time of all and the steps of the longest.", "run_times": ["rough r²SCAN relaxations of a search, in our DFT code, 30 runs (154 to 155 atoms): 57 to 484 s each on 8 vCPUs (AMD EPYC).", "relaxations with a learned potential, and not DFT, 2 runs (155 atoms): 6 to 7 s each on one shared H100.", "r²SCAN relaxation and single point, in our DFT code, 5 runs (154 to 155 atoms): 139 to 487 s each on 8 vCPUs (AMD EPYC, Intel Xeon).", "single points in HSE06, DD-PBE0, HISS, with the search for lower states, in our DFT code, 3 runs (154 to 155 atoms): 34 to 50 s each on one H200.", "HSE06 relaxation and single point, in our DFT code, 3 runs (154 to 155 atoms): 19 to 24 s each on one H200.", "r²SCAN force constants by finite differences, in our DFT code, 3 runs (155 atoms): 214 to 623 s each on 8 vCPUs (AMD EPYC, Intel Xeon).", "the molecule H₂ in each method, in our DFT code (2 atoms): 46 s on one H200.", "rough r²SCAN relaxations of a search, in our DFT code, 26 runs (154 to 155 atoms): 81 to 2,120 s each on 4 vCPUs (AMD EPYC, Intel Xeon).", "single points in HSE06, DD-PBE0, HISS, with the search for lower states, in our DFT code (155 atoms): 77 s on one H100.", "HSE06 relaxation and single point, in our DFT code (155 atoms): 43 s on one H100.", "r²SCAN relaxation and single point, in our DFT code (154 atoms): 11 s on one H200.", "single points in r²SCAN, HSE06, DD-PBE0, HISS, with the search for lower states, in our DFT code (154 atoms): 94 s on one H200.", "single points in HSE06, with the search for lower states, in our DFT code (154 atoms): 34 s on one H200."]}